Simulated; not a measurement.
{"formula": "DyOF", "space_group": "R-3m", "property": "orbital make-up of the electronic states", "method": {"name": "r²SCAN, with Löwdin's projections of the states", "program": "our DFT code", "known_error": "In our tests on 61 crystals, our DFT code and VASP agreed within 0.05 eV on a centre and 1 point on a share nine times in ten, but another choice of orbitals often changes a share by 10 to 60% of itself, and typically moves a centre by 0.1 eV, or by 0.3 for an early metal's d and 0.7 for a metal's p."}, "notes": ["Our DFT code projects the states on free atoms' orbitals, made orthogonal by Löwdin's method, and our own script averages over energy, so counts and shares are approximate.", "A shell's centre is the mean energy of the middle 80% of its filled states, over all its element's atoms, and its marks are the means around their 10% and 90% points. Its count includes its share of the bonds, so a formally empty shell has one too.", "What a shell has below the lowest energy that is counted, as in the 2s bands of N, O and F, is left out, so its count can be short.", "Energies are from the valence-band top, and states are counted down to −12 eV. A shell may have gaps between its marks, so its centre is a mean and needn't be a level. Weight in a distant band can pull a mark far out, and the centre too.", "The shares of the highest filled and the lowest empty state are means over any states that are degenerate with them. Those within 0.3 eV can differ, since a flatter band nearby can outweigh that state.", "The rest of the states lies in shells that aren't named, such as most elements' outer s, or in no orbital, as between the atoms. Most metals' empty p shells aren't projected on, so their neighbours' counts and shares take in part of that weight.", "The d shell of Dy is wide enough to take in part of the neighbours' states, so its weight in the filled states can be too high.", "The remaining notes are on the crystal's structure and ground state.", "Dy is calculated as trivalent, with its 4f electrons held in the core, so their moment and levels are left out. Its PAW file is pslibrary's, regenerated with an added f projector that was set by agreement with VASP.", "The gap in r²SCAN is usually too narrow, but the 4f levels that are left out, above all Pr's and Tb's, can really lie inside a wide gap, and make the real one narrower still."], "structure": {"cell": {"a": 3.789, "c": 18.845}, "sites": [["Dy", "6c", 0, 0, 0.2417], ["O", "6c", 0, 0, 0.1213], ["F", "6c", 0, 0, 0.3696]], "relaxed_in": "r²SCAN", "starting_structure": "a calculated one from the Materials Project"}, "values": {"filled_shells": {"Dy 5d": {"electrons_per_atom": 1.1, "centre_eV": -2.55, "lower_mark_eV": -4.7, "upper_mark_eV": -0.6}, "O 2p": {"electrons_per_atom": 4.9, "centre_eV": -1.16, "lower_mark_eV": -2.4, "upper_mark_eV": -0.3}, "F 2p": {"electrons_per_atom": 5.6, "centre_eV": -3.99, "lower_mark_eV": -4.8, "upper_mark_eV": -2.4}}, "shares_within_0.3_eV_of_the_valence_band_top_percent": {"O 2p": 91, "Dy 5d": 4, "F 2p": 2, "the rest": 3}, "shares_within_0.3_eV_of_the_conduction_band_bottom_percent": {"Dy 5d": 82, "O 2p": 12, "F 2p": 2, "the rest": 3}, "shares_of_the_highest_filled_state_percent": {"O 2p": 94, "Dy 5d": 2, "F 2p": 1, "the rest": 3}, "shares_of_the_lowest_empty_state_percent": {"Dy 5d": 84, "O 2p": 11, "F 2p": 2, "the rest": 3}}, "ground_state": {"method": "r²SCAN", "program": "our DFT code", "energy_above_hull_meV_per_atom": 0, "magnetic_order_without_4f_moments": "none"}, "run_times": {"this_property": ["Our DFT code, r²SCAN single point with density of states (6 atoms, 8×8×8 k-mesh, 17×17×17 k-mesh for the density of states): 12 s on 16 vCPUs (AMD EPYC)."]}}